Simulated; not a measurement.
{"formula": "GdInTe2", "space_group": "R-3m", "property": "electric field gradients and quadrupole couplings", "method": {"name": "r²SCAN+rVV10", "program": "dft", "known_error": "In our tests on 74 crystals, none a known magnet or with a U, 83 quadrupole couplings lay typically 10% from the measured ones, but small ones can be far off, and in four salts with nearly degenerate d orbitals Fe's Mössbauer splittings were mostly 1.6 to 3 times too large."}, "notes": ["The gradients are for atoms at rest. Vzz is the tensor's principal value of largest size. A coupling is the size of eQVzz/h, for the isotope's tabulated quadrupole moment Q (Stone, IAEA, INDC(NDS)-0833, 2021).", "Spin–orbit coupling is left out, which can move the gradients at and beside Gd, In and Te. In our tests it moved some heavy elements' by next to nothing, and Bi's in Bi₂Se₃ by over half.", "The gradient at Gd is less sure than the known error says: in our tests on three metals, Gd's was 0.4 to 1.6 times the measured one.", "The gradients are those of the magnetic state, whose order, uneven filling of the orbitals or slight distortion can give a site a gradient or an asymmetry that the structure's symmetry forbids. Where it makes a site's atoms differ, the largest is given. An NQR line leaves out the hyperfine field of that order, which would split it.", "The remaining notes are on the crystal's structure and ground state.", "The ground state's two gaps alone don't show whether spin–orbit coupling has inverted the bands.", "r²SCAN+rVV10 can choose the wrong magnetic order, or give one to a crystal that really has none."], "caution": "The crystal's structure or ground state is in some doubt; see the notes after the results.", "structure": {"cell": {"a": 4.406, "c": 24.065}, "sites": [["Gd", "3a", 0, 0, 0], ["In", "3b", 0, 0, 0.5], ["Te", "6c", 0, 0, 0.2589]], "relaxed_in": "r²SCAN+rVV10", "starting_structure": "a calculated one from the Alexandria database"}, "values": {"sites": {"Gd": {"Vzz_1e21_V_per_m2": -0.77, "asymmetry": 0.15, "isotope": "155Gd", "quadrupole_coupling_size_MHz": 23.5, "highest_NQR_line_MHz": 11.8}, "In": {"Vzz_1e21_V_per_m2": -0.84, "asymmetry": 0.01, "Vzz_axis": "along c", "isotope": "115In", "quadrupole_coupling_size_MHz": 15.8, "highest_NQR_line_MHz": 2.63}, "Te": {"Vzz_1e21_V_per_m2": 5.05, "asymmetry": 0.0}}}, "ground_state": {"method": "r²SCAN+rVV10", "program": "dft", "energy_above_hull_meV_per_atom": 20, "magnetic_order": "antiferromagnetic"}, "notes_on_the_results": {"notes": ["By Löwdin's projections, In's p orbital along the axis of Vzz holds 0.40 electrons, and the two across it 0.36 each on average. These counts move charge from anions to cations, so they compare only between sites with like neighbours, and to about 0.03 electron. In our tests an imbalance of under 0.2 electron followed the gradient poorly.", "The remaining notes are on the crystal's structure and ground state.", "In r²SCAN+rVV10, a gap as narrow as this crystal's is often half the real one, or less."]}, "run_times": {"this_property": ["r²SCAN+rVV10 single point with electric field gradients (8 atoms, 1,024 k-points, spin-polarised): 44 s on 16 vCPUs (AMD EPYC).", "r²SCAN+rVV10 single point (8 atoms, 1,024 k-points, spin-polarised): 3.4 min on 16 vCPUs (Intel Xeon).", "Together these used 66 vCPU-minutes."]}}